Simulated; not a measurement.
{"formula": "Na2Ba6Nb2O9(PO4)2", "space_group": "P-3m1", "property": "orbital make-up of the electronic states", "method": {"name": "r²SCAN, with Löwdin's projections of the states", "program": "our DFT code", "known_error": "In our tests on 61 crystals, our DFT code and VASP agreed within 0.05 eV on a centre and 1 point on a share nine times in ten, but another choice of orbitals often changes a share by 10 to 60% of itself, and typically moves a centre by 0.1 eV, or by 0.3 for an early metal's d and 0.7 for a metal's p."}, "notes": ["Our DFT code projects the states on free atoms' orbitals, made orthogonal by Löwdin's method, and our own script averages over energy, so counts and shares are approximate.", "A shell's centre is the mean energy of the middle 80% of its filled states, over all its element's atoms, and its marks are the means around their 10% and 90% points. Its count includes its share of the bonds, so a formally empty shell has one too.", "What a shell has below the lowest energy that is counted, as in the 2s bands of N, O and F, is left out, so its count can be short.", "Energies are from the valence-band top, and states are counted down to −12 eV, or −17 for Ba 5p. A shell may have gaps between its marks, so its centre is a mean and needn't be a level. Weight in a distant band can pull a mark far out, and the centre too.", "The shares of the highest filled and the lowest empty state are means over any states that are degenerate with them. Those within 0.3 eV can differ, since a flatter band nearby can outweigh that state.", "The rest of the states lies in shells that aren't named, such as most elements' outer s, or in no orbital, as between the atoms. Most metals' empty p shells aren't projected on, so their neighbours' counts and shares take in part of that weight.", "The empty d shell of Ba is projected on for the shares, and not for the counts.", "The d shell of Ba is wide enough to take in part of the neighbours' states, so its weight in the filled states can be too high.", "These states are calculated without spin–orbit coupling, which would split Ba 5p.", "The remaining notes are on the crystal's structure and ground state.", "In a wide-gap oxide of Ti, V, Nb, Ta, Mo or W, the gap in r²SCAN is typically 0 to 15% below the measured edge of absorption, by our tests."], "values": {"filled_shells": {"Ba 5p": {"electrons_per_atom": 5.9, "centre_eV": -10.94, "lower_mark_eV": -11.6, "upper_mark_eV": -9.6}, "Nb 4d": {"electrons_per_atom": 2.6, "centre_eV": -3.11, "lower_mark_eV": -4.5, "upper_mark_eV": -2.3}, "P 3p": {"electrons_per_atom": 1.1, "centre_eV": -5.52, "lower_mark_eV": -5.9, "upper_mark_eV": -4.2}, "O 2p": {"electrons_per_atom": 5.1, "centre_eV": -2.34, "lower_mark_eV": -5.3, "upper_mark_eV": -0.6}}, "shares_within_0.3_eV_of_the_valence_band_top_percent": {"O 2p": 96, "Ba 5d": 2, "the rest": 2}, "shares_within_0.3_eV_of_the_conduction_band_bottom_percent": {"Nb 4d": 68, "O 2p": 18, "Ba 5d": 10, "the rest": 5}, "shares_of_the_highest_filled_state_percent": {"O 2p": 99, "the rest": 1}, "shares_of_the_lowest_empty_state_percent": {"Nb 4d": 68, "O 2p": 17, "Ba 5d": 6, "the rest": 8}}, "structure": {"cell": {"a": 5.821, "c": 14.571}, "sites": [["Na", "2c", 0, 0, 0.2537], ["Ba", "1a", 0, 0, 0], ["Ba", "1b", 0, 0, 0.5], ["Ba", "2d", "1/3", "2/3", 0.157], ["Ba", "2d", "1/3", "2/3", 0.681], ["Nb", "2d", "1/3", "2/3", 0.9122], ["P", "2d", "1/3", "2/3", 0.3951], ["O", "2d", "1/3", "2/3", 0.4999], ["O", "3e", 0.5, 0, 0], ["O", "6i", 0.1767, 0.8233, 0.8395], ["O", "6i", 0.1891, 0.8109, 0.3568]], "relaxed_in": "r²SCAN", "starting_structure": "a measured one from the Crystallography Open Database"}, "ground_state": {"method": "r²SCAN", "program": "our DFT code", "energy_above_hull_meV_per_atom": 0, "magnetic_order": "none"}, "notes_on_the_results": {"notes": ["The highest energy at which Ba 5p holds most of the states is −10.13 eV, and the next band begins 2.05 eV above that."]}, "run_times": {"this_property": ["Our DFT code, r²SCAN single point with density of states, 2 runs (29 atoms, 75 k-points, 484-point k-mesh for the density of states): 36 to 42 s each on 16 vCPUs (AMD EPYC).", "Of these, the runs added for the analysis of the shells (methods run: r²SCAN) used 9.6 vCPU-minutes.", "Of these, the runs added for the analysis of the band edges (methods run: r²SCAN) used 11 vCPU-minutes.", "A calculation may also rest on runs that weren't added for it."]}}